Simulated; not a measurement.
{"series": "Ions by the loss of CH2Ph from MMe3(CH2Ph), in the gas", "what_changes": "the central atom, M", "about": "These values are gathered from the members' own records, and the series may have further members that aren't given here. A pair of members is compared in the methods that have both. The methods disagree on it if two put it in opposite orders, each by more than any stated margin, and it's otherwise too close to tell if one is within that margin. Signs are counted likewise. A percentage is null where the mean size is within the margin. Agreement between methods doesn't show that they're right.", "quantities": [{"quantity": "the threshold at 0 K of dissociative attachment, with the electron on what is lost, in eV", "methods_and_checks": ["A threshold is the least energy that an electron has to bring for the parts at rest, with no barrier or resonance calculated, and a negative one means that the step gives out energy. Single points in PySCF, in a triple-zeta basis with diffuse functions (quadruple zeta for CCSD(T)), on ωB97X-D3(BJ) structures, with a shared spin–orbit shift and, unless the value is vertical, zero-point energy. A member may never have been made. Each ion has the lowest form that any start reached. Other isomers weren't searched for, and may lie lower. Thresholds of attachment aren't checked against measurements."], "members": [{"member": "e⁻ + SiMe3(CH2Ph) → SiMe3 + CH2Ph⁻", "ωB97M-V": 2.67, "PBE0-D3(BJ)": 2.46, "r²SCAN-D4": 2.31, "B2GP-PLYP-D3(BJ)": 2.58}, {"member": "e⁻ + GeMe3(CH2Ph) → GeMe3 + CH2Ph⁻", "ωB97M-V": 2.12, "PBE0-D3(BJ)": 2.05, "r²SCAN-D4": 1.89, "B2GP-PLYP-D3(BJ)": 2.18}, {"member": "e⁻ + SnMe3(CH2Ph) → SnMe3 + CH2Ph⁻", "ωB97M-V": 1.68, "PBE0-D3(BJ)": 1.61, "r²SCAN-D4": 1.43, "B2GP-PLYP-D3(BJ)": 1.72}], "agreement": {"margin": 0.05, "all methods": {"on_each_member's_sign": {"agree": 3, "disagree": 0}, "on_each_pair's_order": {"agree": 3, "disagree": 0}}, "PBE0-D3(BJ) against ωB97M-V": {"on_each_member's_sign": {"agree": 3, "disagree": 0}, "on_each_pair's_order": {"agree": 3, "disagree": 0}, "mean_difference": -0.117, "mean_absolute_difference_as_percent_of_the_mean_size": 5.4, "mean_absolute_difference_in_changes_between_members_as_percent_of_their_mean_size": 14.1}, "r²SCAN-D4 against ωB97M-V": {"on_each_member's_sign": {"agree": 3, "disagree": 0}, "on_each_pair's_order": {"agree": 3, "disagree": 0}, "mean_difference": -0.28, "mean_absolute_difference_as_percent_of_the_mean_size": 13.0, "mean_absolute_difference_in_changes_between_members_as_percent_of_their_mean_size": 13.1}, "B2GP-PLYP-D3(BJ) against ωB97M-V": {"on_each_member's_sign": {"agree": 3, "disagree": 0}, "on_each_pair's_order": {"agree": 3, "disagree": 0}, "mean_difference": 0.00333, "mean_absolute_difference_as_percent_of_the_mean_size": 2.9, "mean_absolute_difference_in_changes_between_members_as_percent_of_their_mean_size": 15.2}}}, {"quantity": "the threshold at 0 K of dissociative ionisation, in eV", "methods_and_checks": ["A threshold is the least energy that an electron has to bring for the parts at rest, with no barrier or resonance calculated, and a negative one means that the step gives out energy. Single points in PySCF, in a triple-zeta basis with diffuse functions (quadruple zeta for CCSD(T)), on ωB97X-D3(BJ) structures, with a shared spin–orbit shift and, unless the value is vertical, zero-point energy. A member may never have been made. Each ion has the lowest form that any start reached. Other isomers weren't searched for, and may lie lower. The check that follows covers only the members that are marked as within it. On 16 measured thresholds of dissociative ionisation (of halomethanes, three hydrides and three carbonyls), ωB97M-V is off by a mean of 0.25 eV (2.1%), which passes the limit of 3% that was set beforehand, as do its trends."], "members": [{"member": "e⁻ + SiMe3(CH2Ph) → SiMe3⁺ + CH2Ph + 2 e⁻", "note": "In the reference determinant of B2GP-PLYP-D3(BJ), CH2Ph is a mixture of spins (⟨S²⟩ is 0.95, against 0.75 for a pure doublet), which makes B2GP-PLYP-D3(BJ) less sure.", "ωB97M-V": 9.59, "PBE0-D3(BJ)": 9.51, "r²SCAN-D4": 9.39, "B2GP-PLYP-D3(BJ)": 9.72}, {"member": "e⁻ + GeMe3(CH2Ph) → GeMe3⁺ + CH2Ph + 2 e⁻", "note": "In the reference determinant of B2GP-PLYP-D3(BJ), CH2Ph is a mixture of spins (⟨S²⟩ is 0.95, against 0.75 for a pure doublet), which makes B2GP-PLYP-D3(BJ) less sure.", "ωB97M-V": 9.22, "PBE0-D3(BJ)": 9.13, "r²SCAN-D4": 9.04, "B2GP-PLYP-D3(BJ)": 9.4}, {"member": "e⁻ + SnMe3(CH2Ph) → SnMe3⁺ + CH2Ph + 2 e⁻", "note": "In the reference determinant of B2GP-PLYP-D3(BJ), CH2Ph is a mixture of spins (⟨S²⟩ is 0.95, against 0.75 for a pure doublet), which makes B2GP-PLYP-D3(BJ) less sure.", "ωB97M-V": 8.85, "PBE0-D3(BJ)": 8.72, "r²SCAN-D4": 8.62, "B2GP-PLYP-D3(BJ)": 8.99}], "agreement": {"margin": 0.05, "all methods": {"on_each_member's_sign": {"agree": 3, "disagree": 0}, "on_each_pair's_order": {"agree": 3, "disagree": 0}}, "PBE0-D3(BJ) against ωB97M-V": {"on_each_member's_sign": {"agree": 3, "disagree": 0}, "on_each_pair's_order": {"agree": 3, "disagree": 0}, "mean_difference": -0.1, "mean_absolute_difference_as_percent_of_the_mean_size": 1.1, "mean_absolute_difference_in_changes_between_members_as_percent_of_their_mean_size": 6.8}, "r²SCAN-D4 against ωB97M-V": {"on_each_member's_sign": {"agree": 3, "disagree": 0}, "on_each_pair's_order": {"agree": 3, "disagree": 0}, "mean_difference": -0.203, "mean_absolute_difference_as_percent_of_the_mean_size": 2.2, "mean_absolute_difference_in_changes_between_members_as_percent_of_their_mean_size": 6.8}, "B2GP-PLYP-D3(BJ) against ωB97M-V": {"on_each_member's_sign": {"agree": 3, "disagree": 0}, "on_each_pair's_order": {"agree": 3, "disagree": 0}, "mean_difference": 0.15, "mean_absolute_difference_as_percent_of_the_mean_size": 1.6, "mean_absolute_difference_in_changes_between_members_as_percent_of_their_mean_size": 6.8}}}, {"quantity": "the threshold at 0 K of dissociative attachment, with the electron on what remains, in eV", "methods_and_checks": ["A threshold is the least energy that an electron has to bring for the parts at rest, with no barrier or resonance calculated, and a negative one means that the step gives out energy. Single points in PySCF, in a triple-zeta basis with diffuse functions (quadruple zeta for CCSD(T)), on ωB97X-D3(BJ) structures, with a shared spin–orbit shift and, unless the value is vertical, zero-point energy. A member may never have been made. Each ion has the lowest form that any start reached. Other isomers weren't searched for, and may lie lower. Thresholds of attachment aren't checked against measurements."], "members": [{"member": "e⁻ + SiMe3(CH2Ph) → SiMe3⁻ + CH2Ph", "note": "In the reference determinant of B2GP-PLYP-D3(BJ), CH2Ph is a mixture of spins (⟨S²⟩ is 0.95, against 0.75 for a pure doublet), which makes B2GP-PLYP-D3(BJ) less sure.", "ωB97M-V": 2.62, "PBE0-D3(BJ)": 2.56, "r²SCAN-D4": 2.41, "B2GP-PLYP-D3(BJ)": 2.78}, {"member": "e⁻ + GeMe3(CH2Ph) → GeMe3⁻ + CH2Ph", "note": "In the reference determinant of B2GP-PLYP-D3(BJ), CH2Ph is a mixture of spins (⟨S²⟩ is 0.95, against 0.75 for a pure doublet), which makes B2GP-PLYP-D3(BJ) less sure.", "ωB97M-V": 1.77, "PBE0-D3(BJ)": 1.77, "r²SCAN-D4": 1.55, "B2GP-PLYP-D3(BJ)": 1.99}, {"member": "e⁻ + SnMe3(CH2Ph) → SnMe3⁻ + CH2Ph", "note": "In the reference determinant of B2GP-PLYP-D3(BJ), CH2Ph is a mixture of spins (⟨S²⟩ is 0.95, against 0.75 for a pure doublet), which makes B2GP-PLYP-D3(BJ) less sure.", "ωB97M-V": 0.98, "PBE0-D3(BJ)": 0.96, "r²SCAN-D4": 0.71, "B2GP-PLYP-D3(BJ)": 1.13}], "agreement": {"margin": 0.05, "all methods": {"on_each_member's_sign": {"agree": 3, "disagree": 0}, "on_each_pair's_order": {"agree": 3, "disagree": 0}}, "PBE0-D3(BJ) against ωB97M-V": {"on_each_member's_sign": {"agree": 3, "disagree": 0}, "on_each_pair's_order": {"agree": 3, "disagree": 0}, "mean_difference": -0.0267, "mean_absolute_difference_as_percent_of_the_mean_size": 1.5, "mean_absolute_difference_in_changes_between_members_as_percent_of_their_mean_size": 3.7}, "r²SCAN-D4 against ωB97M-V": {"on_each_member's_sign": {"agree": 3, "disagree": 0}, "on_each_pair's_order": {"agree": 3, "disagree": 0}, "mean_difference": -0.233, "mean_absolute_difference_as_percent_of_the_mean_size": 13.0, "mean_absolute_difference_in_changes_between_members_as_percent_of_their_mean_size": 3.7}, "B2GP-PLYP-D3(BJ) against ωB97M-V": {"on_each_member's_sign": {"agree": 3, "disagree": 0}, "on_each_pair's_order": {"agree": 3, "disagree": 0}, "mean_difference": 0.177, "mean_absolute_difference_as_percent_of_the_mean_size": 9.9, "mean_absolute_difference_in_changes_between_members_as_percent_of_their_mean_size": 4.3}}}]}